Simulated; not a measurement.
{"material": "HfO2 with Sc on 9.38% of the cation sites and V on 9.38% of the cation sites, stress-free", "wanted": "its permittivity, stiffness and piezoelectric constants", "series": ["Fluorite oxides with 3 Sc on cation sites and 3 V on cation sites, in a cell of 32 formula units, stress-free: the host changes", "HfO2 with 3 X on cation sites and 3 V on cation sites, in a cell of 32 formula units, stress-free: the element X changes", "HfO2 with n Sc on cation sites and n V on cation sites, in a cell of 32 formula units, stress-free: the number n changes"], "method": "Plane-wave PAW DFT in our DFT code, at 0 K, in a neutral periodic cell of 32 formula units, Hf26Sc3V3O64, with a smooth cutoff centred at 570 eV (510 in HSE06). Structures were searched with the learned potential PET-MAD, and relaxed on the forces of r²SCAN+rVV10. The cations are in one fixed quasi-random arrangement. The search for the tetragonal phase leans against forms in which Hf and Zr lose their eighth bond, so such a form can lie lower. The cell's edges are relaxed and its angles held, but for the monoclinic one. Values in r²SCAN, PBEsol, LDA and HSE06 are each relaxed again in that functional, on its own lattice. Gaps are between the last filled and the first empty level on four k-points that include Γ, after a search for lower electronic states. Optical permittivities and Born charges are by perturbation theory, on k-points that our DFT code refines. The ions' harmonic response, the stiffness and the Berry phases are by finite differences on the k-point (¼, ¼, ¼), and in HSE06 on those four points.", "definitions": "Permittivities are relative and at fixed strain, stiffnesses are at fixed field, and piezoelectric constants are the proper ones. All are those of one domain, with no part from moving walls, hopping defects or a change of phase. Axes 1, 2 and 3 are x, y and z, which lie along or near each cell's a, b and c. In the polar phase a is the long axis, and c points along the polarisation as counted from the fluorite structure. The tetragonal phase has a cell like the fluorite's, and its fourfold axis is that of its largest shift, which is usually a. d33f is along c, with the plane across it clamped. A mean is a third of the trace. The effective polar frequency is that at which one vibration with all the Born charges' strength would give the ions' part of the permittivity. The shifts are means along axis 3, for a field or a strain along it, and linearity is tested only there. Coordinations are Hoppe's effective ones.", "known_errors": ["Mean errors of r²SCAN+rVV10 against measurements at room temperature, with marks that were set beforehand: monoclinic and polar fluorites' static permittivity, 17% on 4 values (mark 25%); bulk yttria-stabilised zirconia's static permittivity, 21% on 4 values (mark 20%) and 44% on 1 change with doping, which misses; doped tetragonal and cubic films' static permittivity, 41% on 6 values (mark 25%), which misses; yttria-stabilised zirconia's optical permittivity, 9% on 1 value (mark 10%).", "For HfO2 and its alloys alone, the sizes were off by these amounts: static permittivity −31 to +145% (8 values).", "For ZrO2 and its alloys alone, the sizes were off by these amounts: static permittivity −11 to +27% (6 values); optical permittivity +9% (1 value).", "Laboratories differ by up to about half on these permittivities. Stiffnesses, piezoelectric constants, strained films and uncompensated vacancies weren't checked against measurements.", "Against denser k-meshes, in one or two doped cells, the semilocal permittivities, stiffnesses and e33 moved by 0.2% at most, and the shears' e by under 2%, but the one k-point splits tetragonal HfO2's two equal principal values by up to 6%.", "In 16 polar cells VASP, along our DFT code's patterns of shifts, differed on average by 2.9% in the ions' part of ε33, 3.7% in e33 and 0.6% in C33.", "In 3 doped hafnias, the standard deviation between two or three quasi-random arrangements was 0 to 2% in the monoclinic phase's mean static permittivity, 1 to 5% in the polar one's, 18 to 39% in the tetragonal one's and 7 to 43% in e33.", "In 5 doped zirconias, the standard deviation between two or three quasi-random arrangements was 0 to 1% in the monoclinic phase's mean static permittivity, 1 to 10% in the polar one's, 2 to 7% in the tetragonal one's and 3 to 32% in e33."], "doubts": ["Some of these results are doubtful; see the notes after them."], "phases": {"polar orthorhombic (Pca2₁)": {"mean_static_permittivity": {"r²SCAN+rVV10": 29.6, "r²SCAN": 28.4, "PBEsol": 30.0, "LDA": 32.1, "HSE06": 26.7}, "static_permittivity_11_22_33": {"r²SCAN+rVV10": [26.6, 30.4, 31.9], "r²SCAN": [25.6, 29.1, 30.4], "PBEsol": [26.1, 32.4, 31.3], "LDA": [31.0, 37.8, 27.4], "HSE06": [23.2, 27.4, 29.4]}, "mean_optical_permittivity": {"r²SCAN+rVV10": 5.09, "r²SCAN": 5.02, "PBEsol": 5.55, "LDA": 5.65, "HSE06": 4.58}, "e33_C_per_m2": {"r²SCAN+rVV10": -1.85, "r²SCAN": -0.87, "PBEsol": -1.5, "LDA": -1.33, "HSE06": -0.7}, "e31_C_per_m2": {"r²SCAN+rVV10": -2.64, "r²SCAN": -1.69, "PBEsol": -2.16, "LDA": -1.51, "HSE06": -1.4}, "e32_C_per_m2": {"r²SCAN+rVV10": -1.41, "r²SCAN": -0.91, "PBEsol": -1.23, "LDA": -1.23, "HSE06": -0.84}, "e15_C_per_m2": {"r²SCAN+rVV10": -0.69, "r²SCAN": -0.43, "PBEsol": -0.72, "LDA": -0.79, "HSE06": -0.51}, "e24_C_per_m2": {"r²SCAN+rVV10": 0.32, "r²SCAN": 0.4, "PBEsol": 0.39, "LDA": 0.62, "HSE06": 0.26}, "d33_pm_per_V": {"r²SCAN+rVV10": -4.4, "r²SCAN": -1.2, "PBEsol": -3.1, "LDA": -2.3, "HSE06": -0.9}, "d31_pm_per_V": {"r²SCAN+rVV10": -12.6, "r²SCAN": -5.4, "PBEsol": -8.8, "LDA": -3.9, "HSE06": -4.7}, "d32_pm_per_V": {"r²SCAN+rVV10": -1.4, "r²SCAN": -0.6, "PBEsol": -1.4, "LDA": -1.8, "HSE06": -0.7}, "d15_pm_per_V": {"r²SCAN+rVV10": -37.0, "r²SCAN": -10.7, "PBEsol": -36.2, "LDA": -29.8, "HSE06": -13.3}, "d24_pm_per_V": {"r²SCAN+rVV10": -9.9, "r²SCAN": 1.4, "PBEsol": -7.3, "LDA": 1.4, "HSE06": -1.2}, "d33f_pm_per_V": {"r²SCAN+rVV10": -5.58, "r²SCAN": -2.4, "PBEsol": -4.54, "LDA": -3.55, "HSE06": -1.93}, "C11_C22_C33_GPa": {"r²SCAN+rVV10": [265, 354, 341], "r²SCAN": [291, 360, 364], "PBEsol": [265, 334, 333], "LDA": [318, 352, 360], "HSE06": [287, 361, 373]}, "C23_C13_C12_GPa": {"r²SCAN+rVV10": [108, 46, 94], "r²SCAN": [121, 73, 108], "PBEsol": [108, 57, 95], "LDA": [116, 88, 107], "HSE06": [122, 73, 104]}, "C44_C55_C66_GPa": {"r²SCAN+rVV10": [79, 34, 88], "r²SCAN": [78, 44, 71], "PBEsol": [74, 30, 82], "LDA": [82, 41, 107], "HSE06": [79, 44, 62]}, "Hill_bulk_and_shear_moduli_GPa": {"r²SCAN+rVV10": [143, 73], "r²SCAN": [176, 79], "PBEsol": [149, 69], "LDA": [172, 83], "HSE06": [176, 78]}, "gap_eV": {"r²SCAN+rVV10": 1.86, "r²SCAN": 1.9, "PBEsol": 1.67, "LDA": 1.62, "HSE06": 3.31}, "lattice_constants_A": {"r²SCAN+rVV10": [5.253, 4.986, 5.031], "r²SCAN": [5.279, 4.999, 5.049], "PBEsol": [5.251, 4.987, 5.03], "LDA": [5.184, 4.943, 4.978], "HSE06": [5.286, 5.002, 5.053]}, "what_explains_them_in_r²SCAN+rVV10": {"volume_per_cation_site_A3": 32.95, "density_g_per_cm3": 9.375, "by_element": {"Sc": {"coordination": 6.3, "bond_A": 2.139, "bader_charge_e": 2.13, "mean_born_charge_e": 4.07, "shift_against_O_pm_per_MV_per_cm": 1.22, "shift_against_O_pm_per_percent_of_strain": -2.66}, "Hf": {"coordination": 6.6, "bond_A": 2.12, "bader_charge_e": 2.73, "mean_born_charge_e": 5.27, "shift_against_O_pm_per_MV_per_cm": 0.91, "shift_against_O_pm_per_percent_of_strain": -1.01}, "V": {"coordination": 4.5, "bond_A": 1.822, "bader_charge_e": 2.36, "mean_born_charge_e": 5.61, "shift_against_O_pm_per_MV_per_cm": 1.51, "shift_against_O_pm_per_percent_of_strain": -1.3}, "O": {"coordination": 3.1, "bond_A": 2.076, "bader_charge_e": -1.32, "mean_born_charge_e": -2.6}}, "largest_shear_stress_that_the_held_shape_leaves_GPa": 2.1, "anions'_mean_polar_shift_A": 0.245, "effective_polar_frequency_per_cm": 266, "ions'_part_of_the_permittivity_33": {"linear": 26.8, "between fields of ±1 MV/cm": 27.0}, "with_the_ions_clamped": {"e33_C_per_m2": 0.57, "C33_GPa": 450}, "ions'_part_of_e33_C_per_m2": {"linear": -2.42, "between strains of ±0.5%": -2.43}}}, "tetragonal (P4₂/nmc)": {"mean_static_permittivity": {"r²SCAN+rVV10": 41.6, "r²SCAN": 48.0, "PBEsol": 44.9, "LDA": 43.3, "HSE06": 38.7}, "static_permittivity's_principal_values": {"r²SCAN+rVV10": [20.2, 46.4, 58.3], "r²SCAN": [20.5, 47.7, 76.0], "PBEsol": [21.7, 47.1, 66.0], "LDA": [21.5, 45.3, 63.2], "HSE06": [20.8, 42.1, 53.2]}, "mean_optical_permittivity": {"r²SCAN+rVV10": 4.95, "r²SCAN": 4.92, "PBEsol": 5.41, "LDA": 5.47, "HSE06": 4.55}, "gap_eV": {"r²SCAN+rVV10": 2.41, "r²SCAN": 2.4, "PBEsol": 2.12, "LDA": 2.11, "HSE06": 3.79}, "lattice_constants_A": {"r²SCAN+rVV10": [5.063, 5.192, 5.012], "r²SCAN": [5.076, 5.22, 5.021], "PBEsol": [5.063, 5.185, 5.012], "LDA": [5.019, 5.118, 4.972], "HSE06": [5.083, 5.215, 5.019]}, "share_of_Hf_and_Zr_with_eight_bonds_of_those_that_vacancies_allow": {"r²SCAN+rVV10": 0.58, "r²SCAN": 0.54, "PBEsol": 0.58, "LDA": 0.69, "HSE06": 0.58}, "no_value": {"r²SCAN+rVV10": "It's unstable against some strain, so nothing that rests on its stiffness is given."}, "what_explains_them_in_r²SCAN+rVV10": {"volume_per_cation_site_A3": 32.94, "density_g_per_cm3": 9.377, "by_element": {"Sc": {"coordination": 6.1, "bond_A": 2.131, "bader_charge_e": 2.14, "mean_born_charge_e": 4.08, "shift_against_O_pm_per_MV_per_cm": 4.06}, "Hf": {"coordination": 6.4, "bond_A": 2.123, "bader_charge_e": 2.74, "mean_born_charge_e": 5.32, "shift_against_O_pm_per_MV_per_cm": 2.7}, "V": {"coordination": 4.0, "bond_A": 1.75, "bader_charge_e": 2.33, "mean_born_charge_e": 5.04, "shift_against_O_pm_per_MV_per_cm": 1.74}, "O": {"coordination": 2.9, "bond_A": 2.054, "bader_charge_e": -1.32, "mean_born_charge_e": -2.59}}, "largest_shear_stress_that_the_held_shape_leaves_GPa": 0.7, "anions'_mean_tetragonal_shift_along_a_b_c_A": [0.08, 0.31, 0.03], "effective_polar_frequency_per_cm": 215, "ions'_part_of_the_permittivity_33": {"linear": 52.5, "between fields of ±1 MV/cm": 64.5}}}, "monoclinic (P2₁/c)": {"mean_static_permittivity": {"r²SCAN+rVV10": 21.8, "r²SCAN": 21.7, "PBEsol": 26.6, "LDA": 22.0, "HSE06": 20.8}, "static_permittivity's_principal_values": {"r²SCAN+rVV10": [16.4, 23.5, 25.4], "r²SCAN": [16.3, 23.0, 25.8], "PBEsol": [17.5, 26.7, 35.5], "LDA": [17.1, 23.6, 25.1], "HSE06": [15.4, 21.6, 25.3]}, "mean_optical_permittivity": {"r²SCAN+rVV10": 4.95, "r²SCAN": 4.89, "PBEsol": 5.41, "LDA": 5.51, "HSE06": 4.47}, "Hill_bulk_and_shear_moduli_GPa": {"r²SCAN+rVV10": [186, 87]}, "gap_eV": {"r²SCAN+rVV10": 2.08, "r²SCAN": 2.16, "PBEsol": 1.71, "LDA": 1.59, "HSE06": 3.54}, "lattice_constants_A": {"r²SCAN+rVV10": [5.296, 5.066, 5.116], "r²SCAN": [5.323, 5.085, 5.12], "PBEsol": [5.284, 5.065, 5.123], "LDA": [5.215, 5.015, 5.09], "HSE06": [5.329, 5.096, 5.118]}, "what_explains_them_in_r²SCAN+rVV10": {"angles_deg": [90.0, 90.0, 98.7], "volume_per_cation_site_A3": 33.92, "density_g_per_cm3": 9.107, "by_element": {"Sc": {"coordination": 6.1, "bond_A": 2.124, "bader_charge_e": 2.11, "mean_born_charge_e": 3.92, "shift_against_O_pm_per_MV_per_cm": 0.64}, "Hf": {"coordination": 6.5, "bond_A": 2.115, "bader_charge_e": 2.72, "mean_born_charge_e": 5.23, "shift_against_O_pm_per_MV_per_cm": 0.62}, "V": {"coordination": 4.5, "bond_A": 1.828, "bader_charge_e": 2.37, "mean_born_charge_e": 5.61, "shift_against_O_pm_per_MV_per_cm": 0.98}, "O": {"coordination": 3.1, "bond_A": 2.073, "bader_charge_e": -1.31, "mean_born_charge_e": -2.57}}, "largest_shear_stress_that_the_held_shape_leaves_GPa": 2.8, "effective_polar_frequency_per_cm": 317, "ions'_part_of_the_permittivity_33": {"linear": 18.3, "between fields of ±1 MV/cm": 18.3}}}}, "changes": {"from": "HfO2, stress-free", "the polar phase's mean static permittivity": {"r²SCAN+rVV10": 8.7, "r²SCAN": 6.8, "PBEsol": 7.7, "LDA": 11.0, "HSE06": 5.9, "methods_agree_on_the_sign": "yes"}, "the polar phase's e33, in C/m²": {"r²SCAN+rVV10": -0.45, "r²SCAN": 0.4, "PBEsol": -0.16, "LDA": 0.14, "HSE06": 0.6, "methods_agree_on_the_sign": "no"}, "the polar phase's d33 with its plane clamped, in pm/V": {"r²SCAN+rVV10": -2.16, "r²SCAN": 0.7, "PBEsol": -1.12, "LDA": 0.09, "HSE06": 1.18, "methods_agree_on_the_sign": "no"}, "the tetragonal phase's mean static permittivity": {"r²SCAN+rVV10": -38.0, "r²SCAN": -74.1, "PBEsol": -40.5, "LDA": -12.9, "HSE06": -42.6, "methods_agree_on_the_sign": "yes"}, "the monoclinic phase's mean static permittivity": {"r²SCAN+rVV10": 4.5, "r²SCAN": 4.1, "PBEsol": 8.4, "LDA": 4.5, "HSE06": 3.8, "methods_agree_on_the_sign": "yes"}}, "r²SCAN+rVV10_structure_of_the_polar_phase": {"cell_A": [[10.506, 0.0, 0.0], [0.0, 9.972, 0.0], [0.0, 0.0, 10.062]], "fractional_positions": {"Sc": "0.9811 0.9904 0.9990; 0.5144 0.7582 0.7374; 0.4833 0.4954 0.4929", "Hf": "0.9826 0.9924 0.4991; 0.0129 0.7580 0.7463; 0.0128 0.7556 0.2496; 0.9727 0.4906 0.0006; 0.9917 0.4920 0.5073; 0.0190 0.2464 0.7430; 0.0179 0.2591 0.2541; 0.7657 0.9868 0.7550; 0.7697 0.9888 0.2452; 0.7321 0.7579 0.0047; 0.7291 0.7593 0.4994; 0.7637 0.4876 0.2549; 0.7230 0.2598 0.0005; 0.7407 0.2669 0.5119; 0.4814 0.9820 0.9968; 0.4860 0.9935 0.5044; 0.5139 0.7592 0.2496; 0.4718 0.4858 0.0096; 0.5109 0.2505 0.7442; 0.2660 0.9856 0.7519; 0.2559 0.0003 0.2396; 0.2316 0.7571 0.0044; 0.2340 0.7652 0.4928; 0.2665 0.4864 0.2544; 0.2215 0.2587 0.0020; 0.2424 0.2701 0.5108", "V": "0.7754 0.5038 0.7414; 0.5386 0.2421 0.2531; 0.2918 0.5148 0.7445", "O": "0.8627 0.8429 0.8724; 0.8831 0.8550 0.6247; 0.8655 0.8549 0.3752; 0.8770 0.8517 0.1262; 0.9371 0.5829 0.8095; 0.8188 0.5906 0.5810; 0.9313 0.5886 0.3265; 0.8107 0.5889 0.0769; 0.8193 0.3868 0.8719; 0.8927 0.3580 0.6296; 0.8677 0.3553 0.3801; 0.8779 0.3497 0.1247; 0.9291 0.0885 0.8219; 0.8201 0.0939 0.5748; 0.9282 0.0919 0.3232; 0.8098 0.0900 0.0696; 0.6170 0.8799 0.8730; 0.6333 0.9008 0.6222; 0.6151 0.9012 0.3721; 0.6301 0.8951 0.1233; 0.6900 0.6250 0.8181; 0.5696 0.6628 0.5650; 0.6813 0.6600 0.3201; 0.5629 0.6575 0.0699; 0.5698 0.3577 0.8980; 0.6570 0.3980 0.6541; 0.6162 0.3862 0.3814; 0.6262 0.3925 0.1356; 0.6784 0.1503 0.8276; 0.5744 0.1651 0.5681; 0.6820 0.1664 0.3163; 0.5622 0.1574 0.0961; 0.3631 0.8501 0.8760; 0.3829 0.8577 0.6210; 0.3637 0.8785 0.3714; 0.3815 0.8536 0.1245; 0.4337 0.5857 0.8155; 0.3152 0.5970 0.5850; 0.4245 0.6016 0.3241; 0.3115 0.5900 0.0753; 0.3209 0.3834 0.8716; 0.3919 0.3666 0.6325; 0.3637 0.3642 0.3824; 0.3783 0.3476 0.1294; 0.4325 0.0874 0.8250; 0.3280 0.0999 0.5786; 0.4414 0.1197 0.3162; 0.3176 0.0866 0.0634; 0.1169 0.8796 0.8717; 0.1345 0.8971 0.6224; 0.1123 0.8961 0.3729; 0.1337 0.8876 0.1268; 0.1878 0.6302 0.8155; 0.0683 0.6659 0.5662; 0.1809 0.6607 0.3207; 0.0606 0.6590 0.0646; 0.0703 0.3556 0.8976; 0.1462 0.4009 0.6436; 0.1175 0.3960 0.3846; 0.1269 0.3982 0.1320; 0.1835 0.1511 0.8218; 0.0740 0.1603 0.5646; 0.1878 0.1641 0.3268; 0.0722 0.1477 0.0891"}}, "notes_on_the_results": {"doubts": ["The polar phase's softest strain has a modulus of 23 GPa in r²SCAN+rVV10, 39 GPa in r²SCAN, 22 GPa in PBEsol, 32 GPa in LDA and 38 GPa in HSE06, so the constants d that involve it are uncertain.", "The methods disagree widely on the polar phase's e33, in C/m²: from -1.85 to -0.7.", "In every method the tetragonal cell has distorted with the cell's own period, and only 54 to 69% of the Hf and Zr that could have eight bonds keep them. That can halve its permittivity.", "In r²SCAN+rVV10 the tetragonal cell would deform if it were wholly free, so its permittivity is only that of a held cell. The other methods weren't tested for that.", "The tetragonal phase's ions don't respond linearly to fields of ±1 MV/cm in r²SCAN+rVV10, so its linear values may hold only for much smaller ones."]}, "run_times": ["one phase's search with PET-MAD, and its r²SCAN+rVV10 relaxations in our DFT code, 6 runs (96 atoms): 207 to 607 s each on 8 vCPUs (AMD EPYC, Intel Xeon).", "r²SCAN+rVV10 relaxations and responses to fields and strains, for 3 phases, in our DFT code (96 atoms): 6,831 s on 16 vCPUs (Intel Xeon).", "the phases relaxed again in r²SCAN, in our DFT code, with steps from PET-MAD (96 atoms): 631 s on 8 vCPUs (Intel Xeon).", "r²SCAN relaxations and responses to fields and strains, for 3 phases, in our DFT code (96 atoms): 2,842 s on 16 vCPUs (Intel Xeon).", "the phases relaxed again in PBEsol, in our DFT code, with steps from PET-MAD (96 atoms): 217 s on 8 vCPUs (AMD EPYC).", "PBEsol relaxations and responses to fields and strains, for 3 phases, in our DFT code (96 atoms): 2,467 s on 16 vCPUs (AMD EPYC).", "the phases relaxed again in LDA, in our DFT code, with steps from PET-MAD (96 atoms): 277 s on 8 vCPUs (Intel Xeon).", "LDA relaxations and responses to fields and strains, for 3 phases, in our DFT code (96 atoms): 4,639 s on 16 vCPUs (Intel Xeon).", "HSE06 relaxations and responses to fields and strains, for 3 phases, in our DFT code (96 atoms): 581 s on one H100."]}